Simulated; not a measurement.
{"formula": "Ca4RhIn", "space_group": "C2/c", "property": "optical response and colour of a metal", "method": {"name": "r²SCAN", "program": "dft", "known_error": "In our tests on 21 metals, its reflectance near 633 nm missed the measured one by 4 percentage points in the median, but by 19 to 28 in copper, TiN and AuAl₂, and in an earlier test by 38 in VN."}, "notes": ["The spectrum is that of independent particles, without local fields or spin–orbit coupling. The free electrons' damping isn't calculated, but taken as 0.1 eV. The transitions between bands are smeared by 0.1 eV, and their lifetimes, which would smooth peaks and dips, are left out.", "A reflectance is a flat surface's at normal incidence, and the colour is that of its mirror reflection in daylight. They and ε are means over polarisations. The film is free-standing and has that mean ε, and the sunlight is AM1.5G. The sphere is far smaller than the wavelength, and a value for a range is a mean over photon energy.", "The lowest plasmon is taken as the first energy at which ε₁ rises through zero with an ε₂ under 2, or under 5 if that zero is sharp. The strongest peak of energy loss can lie far higher. Over 8 eV ε₁ often grazes zero, so the plasmon can be many eV wide, and another zero could have counted. Its energy hasn't been tested against measurement."], "values": {"unscreened_plasma_energy_of_free_electrons_eV": 2.34, "least_unscreened_plasma_energy_over_polarisations_eV": 2.09, "polarisation_of_plasmon_and_onset": "in the direction in which the crystal conducts best", "lowest_plasmon_eV": 8.55, "interband_onset_eV": null, "reflectance_percent": {"450 nm": 47, "550 nm": 55, "633 nm": 61, "650 nm": 62}, "permittivity_at_633_nm": {"ε1": -7.3, "ε2": 11}, "interband_ε2": {"0.5 eV": 58, "0.75 eV": 54, "1 eV": 38, "1.25 eV": 26, "1.5 eV": 20, "2 eV": 11, "3 eV": 6.8, "5 eV": 3.8}, "plasmonic_quality_−ε1/ε2_at_633_nm": 0.66, "colour_CIELAB": {"L*": 79, "a*": 1, "b*": 8, "C*": 8}, "sunlight_absorbed_by_an_opaque_piece_percent": 40, "daylight_through_a_10_nm_film_percent": 41, "width_of_hyperbolic_range_eV": 0.0, "absorption_of_a_small_sphere_in_water_um2_per_um3": {"400 to 700 nm": 32, "700 to 1350 nm": 6.0}, "mean_interband_ε2_from_800_to_2500_nm": 39}, "structure": {"cell": {"a": 9.036, "b": 13.647, "c": 6.143, "beta": 109.87}, "sites": [["Ca", "8f", 0.1112, 0.1656, 0.0564], ["Ca", "8f", 0.2133, 0.4271, 0.3616], ["Rh", "4e", 0, 0.0016, 0.25], ["In", "4e", 0, 0.633, 0.25]], "relaxed_in": "r²SCAN", "starting_structure": "a calculated one from the Alexandria database"}, "ground_state": {"method": "r²SCAN", "program": "dft", "energy_above_hull_meV_per_atom": 0, "magnetic_order": "none"}, "notes_on_the_results": {"notes": ["The free electrons' plasma energy is 2.34 eV (2.6 at 6° from c, 2.3 along b and 2.1 nearly perpendicular to the bc plane). The plasmon is given for light polarised in the direction in which the crystal conducts best. That polarisation's ε₁ first rises through zero at 0.40 eV, but with an ε₂ of 70 that is too damped to count as a plasmon. The lowest zero that is sharp, or has little loss, is the plasmon at 8.55 eV.", "For light polarised in the direction in which the crystal conducts best, the ε₂ of the transitions between bands is already over 1 at 0.3 eV, the lowest energy that is looked at, so no onset is given. A clear window, in which it stays under 1 just above the plasmon, is looked for only where the plasmon lies under 5 eV.", "At 633 nm, depending on the polarisation, the reflectance runs from 58 to 63%, a contrast of 5 points.", "The absorption of a small sphere of it in water has no strong, clear peak between 0.5 and 5 eV, but rises to 100 μm² per μm³ by 5 eV. The sphere's plasmon needs ε₁ near −3.5 and a small ε₂.", "From 0.61 eV to 0.83 eV, ε₁ is negative for one polarisation and positive for another, and that is the widest of several such stretches. But to count as hyperbolic it has to be larger in size than ε₂ in both, and no such range is 0.05 eV wide. Within that stretch it comes nearest at 0.73 eV, where ε is −8.9 + 58i along b and 8.9 + 61i along a."]}, "run_times": {"this_property": ["r²SCAN single point with independent-particle optics (12 atoms, 200 k-points, 100-point k-mesh for the optics, 219 bands, k·p interpolation between the k-points): 64 s on 16 vCPUs (AMD EPYC)."]}}